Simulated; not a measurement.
{"formula": "Cs2HgZn2Cl6", "space_group": "P-1", "property": "orbital make-up of the electronic states", "method": {"name": "r²SCAN+rVV10, with Löwdin's projections of the states", "program": "our DFT code", "known_error": "In our tests on 61 crystals, our DFT code and VASP agreed within 0.05 eV on a centre and 1 point on a share nine times in ten, but another choice of orbitals often changes a share by 10 to 60% of itself, and typically moves a centre by 0.1 eV, or by 0.3 for an early metal's d and 0.7 for a metal's p."}, "notes": ["Our DFT code projects the states on free atoms' orbitals, made orthogonal by Löwdin's method, and our own script averages over energy, so counts and shares are approximate.", "A shell's centre is the mean energy of the middle 80% of its filled states, over all its element's atoms, and its marks are the means around their 10% and 90% points. Its count includes its share of the bonds, so a formally empty shell has one too.", "In our tests against measurement (in arXiv:1505.05245 and arXiv:2007.11150), r²SCAN put the d states of Zn and Cd 1.6 to 3.2 eV too high.", "Energies are from the valence-band top, and states are counted down to −17 eV. A shell may have gaps between its marks, so its centre is a mean and needn't be a level. Weight in a distant band can pull a mark far out, and the centre too.", "The shares of the highest filled and the lowest empty state are means over any states that are degenerate with them. Those within 0.3 eV can differ, since a flatter band nearby can outweigh that state.", "The empty d shell of Cs isn't projected on, so the other atoms' shares take in part of that weight.", "These states are calculated without spin–orbit coupling, which would split Cs 5p and Hg 5d.", "The remaining notes are on the crystal's structure and ground state.", "The gap of a halide in r²SCAN+rVV10 is typically 25 to 35% too narrow, by our tests."], "caution": "Some of these results are doubtful; see the notes after them.", "values": {"filled_shells": {"Cs 5p": {"electrons_per_atom": 6.0, "centre_eV": -6.82, "lower_mark_eV": -6.9, "upper_mark_eV": -6.5}, "Hg 5d": {"electrons_per_atom": 10.0, "centre_eV": -3.89, "lower_mark_eV": -4.0, "upper_mark_eV": -3.8}, "Zn 3d": {"electrons_per_atom": 10.0, "centre_eV": -5.65, "lower_mark_eV": -5.8, "upper_mark_eV": -4.3}, "Cl 3p": {"electrons_per_atom": 5.7, "centre_eV": -2.01, "lower_mark_eV": -4.3, "upper_mark_eV": -1.1}}, "shares_within_0.3_eV_of_the_valence_band_top_percent": {"Cl 3p": 27, "Zn 3d": 1, "the rest": 72}, "shares_within_0.3_eV_of_the_conduction_band_bottom_percent": {"Cl 3p": 8, "the rest": 92}, "shares_of_the_highest_filled_state_percent": {"Cl 3p": 28, "Zn 3d": 1, "the rest": 71}, "shares_of_the_lowest_empty_state_percent": {"Cl 3p": 6, "the rest": 94}}, "structure": {"cell": {"a": 6.286, "b": 8.603, "c": 7.288, "alpha": 93.58, "beta": 101.59, "gamma": 105.57}, "sites": [["Cs", "2i", 0.4364, 0.7656, 0.2337], ["Hg", "1a", 0, 0, 0], ["Zn", "2i", 0.172, 0.5678, 0.6946], ["Cl", "2i", 0.1942, 0.4151, 0.4238], ["Cl", "2i", 0.1794, 0.4026, 0.9143], ["Cl", "2i", 0.41, 0.8158, 0.7403]], "relaxed_in": "r²SCAN+rVV10", "starting_structure": "a calculated one from the Alexandria database"}, "ground_state": {"method": "r²SCAN+rVV10", "program": "our DFT code", "energy_above_hull_meV_per_atom": 84, "magnetic_order": "none"}, "notes_on_the_results": {"notes": ["The highest energy at which Cs 5p holds most of the states is −6.68 eV, and the next band begins 0.80 eV above that.", "The rest of the states lies in shells that aren't named, such as most elements' outer s, or in no orbital, as between the atoms. At the valence-band top and conduction-band bottom it is so large that the named shells are a poor description. Most metals' empty p shells aren't projected on, so their neighbours' counts and shares take in part of that weight.", "The remaining notes are on the crystal's structure and ground state.", "The crystal's relaxation moved far from the starting structure.", "Started from a learned potential's guess instead, DFT relaxes the crystal into another form, with space group P-1 and 30.08 Å³ per atom, which is 22 meV per atom lower, and which the energy above the hull doesn't count."]}, "run_times": {"this_property": ["Our DFT code, r²SCAN+rVV10 single point with density of states (11 atoms, 60 k-points, 560-point k-mesh for the density of states): 46 s on 16 vCPUs (Intel Xeon)."]}}